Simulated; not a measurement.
{"series": "Binding of F⁻, to give Te(IV) with n × fluoride, at a net charge of +4 − n", "what_changes": "the number of ligands, n", "about": "These values are gathered from the members' own records, and the series may have further members that aren't given here. A pair of members is compared in the methods that have both. The methods disagree on it if two put it in opposite orders, each by more than any stated margin, and it's otherwise too close to tell if one is within that margin. Signs are counted likewise. A percentage is null where the mean size is within the margin. Agreement between methods doesn't show that they're right.", "quantities": [{"quantity": "log₁₀ K of binding, with 12 outer waters", "methods_and_checks": ["Single points in def2-TZVPD and SMD water, with any CCSD(T) in a local approximation (DLPNO) and near its basis limit, on B3LYP-D4's structures and vibrations of the lowest forms that a learned potential proposed, at 25 °C. Any CCSD(T) has ωB97M-V's outer waters. All methods share their arrangements, which scatter by about 6 kJ/mol a solute, so small differences between members may be chance. Against 553 binding constants that were measured, or follow from measured constants, ωB97M-V's values with 12 outer waters were 2.5 powers of ten off on average (50% of their mean size), with a mean error of +1.8. The other methods' average misses were: PBE0-D3(BJ) 3.3, r²SCAN-D4 2.9, CCSD(T) 2.5 (on 131). Between like-charged cases that differ only in the ion or the ligand, the 2741 changes were off by 67% of their measured mean size, and 92% of the 1754 of a power of ten or more had the right sign. Within one oxidation state, the 2708 changes were off by 67% of their measured mean size, and 92% of the 1736 of a power of ten or more had the right sign. The check of ωB97M-V, whose marks were 2 powers of ten, 50% and 85%, was missed."], "members": [{"member": "n = 5", "note": "[TeF₄(H₂O)] + F⁻ ⇌ [TeF₅(H₂O)]⁻.", "ωB97M-V": 1.9, "PBE0-D3(BJ)": -0.8, "r²SCAN-D4": 0.4}, {"member": "n = 6", "note": "[TeF₅(H₂O)]⁻ + F⁻ ⇌ [TeF₆]²⁻ + H₂O.", "ωB97M-V": -3.9, "PBE0-D3(BJ)": -3.6, "r²SCAN-D4": -4.6}], "agreement": {"margin": 0.5, "all methods": {"on_each_member's_sign": {"agree": 1, "disagree": 1}, "on_each_pair's_order": {"agree": 1, "disagree": 0}}, "PBE0-D3(BJ) against ωB97M-V": {"on_each_member's_sign": {"agree": 1, "disagree": 1}, "on_each_pair's_order": {"agree": 1, "disagree": 0}, "mean_difference": -1.2, "mean_absolute_difference_as_percent_of_the_mean_size": 51.7, "mean_absolute_difference_in_changes_between_members_as_percent_of_their_mean_size": 51.7}, "r²SCAN-D4 against ωB97M-V": {"on_each_member's_sign": {"agree": 1, "disagree": 0, "too_close_to_tell": 1}, "on_each_pair's_order": {"agree": 1, "disagree": 0}, "mean_difference": -1.1, "mean_absolute_difference_as_percent_of_the_mean_size": 37.9, "mean_absolute_difference_in_changes_between_members_as_percent_of_their_mean_size": 13.8}}}, {"quantity": "log₁₀ K of binding, with no outer waters", "methods_and_checks": ["Single points in def2-TZVPD and SMD water, with any CCSD(T) in a local approximation (DLPNO) and near its basis limit, on B3LYP-D4's structures and vibrations of the lowest forms that a learned potential proposed, at 25 °C. Each species' form was chosen by ωB97M-V, allowing for outer waters, and so needn't be its lowest without them, or in another method. Against 553 binding constants that were measured, or follow from measured constants, ωB97M-V's values with no outer waters were 9.3 powers of ten off on average (185% of their mean size), with a mean error of +9.3. The other methods' average misses were: PBE0-D3(BJ) 10.0, r²SCAN-D4 10.1, LC-ωPBE-D3(BJ) 10.4, CCSD(T) 9.1 (on 188). Between like-charged cases that differ only in the ion or the ligand, the 2741 changes were off by 121% of their measured mean size, and 93% of the 1754 of a power of ten or more had the right sign. Within one oxidation state, the 2708 changes were off by 120% of their measured mean size, and 93% of the 1736 of a power of ten or more had the right sign. The check of ωB97M-V, whose marks were 2 powers of ten, 50% and 85%, was missed."], "members": [{"member": "n = 5", "note": "[TeF₄(H₂O)] + F⁻ ⇌ [TeF₅]⁻ + H₂O.", "ωB97M-V": 20.5, "PBE0-D3(BJ)": 20.5, "r²SCAN-D4": 21.5, "LC-ωPBE-D3(BJ)": 20.2, "CCSD(T)": 21.5}, {"member": "n = 6", "note": "[TeF₅]⁻ + F⁻ ⇌ [TeF₆]²⁻.", "ωB97M-V": -5.1, "PBE0-D3(BJ)": -2.4, "r²SCAN-D4": -0.6, "LC-ωPBE-D3(BJ)": -6.4, "CCSD(T)": -5.4}], "agreement": {"margin": 0.5, "all methods": {"on_each_member's_sign": {"agree": 2, "disagree": 0}, "on_each_pair's_order": {"agree": 1, "disagree": 0}}, "PBE0-D3(BJ) against ωB97M-V": {"on_each_member's_sign": {"agree": 2, "disagree": 0}, "on_each_pair's_order": {"agree": 1, "disagree": 0}, "mean_difference": 1.35, "mean_absolute_difference_as_percent_of_the_mean_size": 10.5, "mean_absolute_difference_in_changes_between_members_as_percent_of_their_mean_size": 10.5}, "r²SCAN-D4 against ωB97M-V": {"on_each_member's_sign": {"agree": 2, "disagree": 0}, "on_each_pair's_order": {"agree": 1, "disagree": 0}, "mean_difference": 2.75, "mean_absolute_difference_as_percent_of_the_mean_size": 21.5, "mean_absolute_difference_in_changes_between_members_as_percent_of_their_mean_size": 13.7}, "LC-ωPBE-D3(BJ) against ωB97M-V": {"on_each_member's_sign": {"agree": 2, "disagree": 0}, "on_each_pair's_order": {"agree": 1, "disagree": 0}, "mean_difference": -0.8, "mean_absolute_difference_as_percent_of_the_mean_size": 6.3, "mean_absolute_difference_in_changes_between_members_as_percent_of_their_mean_size": 3.9}, "CCSD(T) against ωB97M-V": {"on_each_member's_sign": {"agree": 2, "disagree": 0}, "on_each_pair's_order": {"agree": 1, "disagree": 0}, "mean_difference": 0.35, "mean_absolute_difference_as_percent_of_the_mean_size": 5.1, "mean_absolute_difference_in_changes_between_members_as_percent_of_their_mean_size": 5.1}}}, {"quantity": "the product's shortest bond from the centre to that ligand, in Å", "methods_and_checks": ["B3LYP-D4 in C-PCM water, with no outer waters. Each species' form was chosen by ωB97M-V, allowing for outer waters, and so needn't be its lowest without them, or in another method."], "members": [{"member": "n = 5", "note": "In [TeF₅]⁻.", "B3LYP-D4": 1.943}, {"member": "n = 6", "note": "In [TeF₆]²⁻.", "B3LYP-D4": 2.115}]}]}